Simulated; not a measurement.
{"formula": "Rb2AgBiCl6", "space_group": "I4/m", "property": "spin–orbit splittings at the band edges", "method": {"name": "r²SCAN with spin–orbit coupling", "program": "dft", "known_error": "In our tests on 11 semiconductors with no atom heavier than tellurium, r²SCAN's split-off energies were typically 5% under the measured ones (in Carrier and Wei, arXiv:cond-mat/0403409), while its gaps are usually too narrow, and its spin splittings have had only one test against measurement (Sakano et al., arXiv:1205.3005)."}, "notes": ["The bands, and so the gap, were made self-consistent with spin–orbit coupling, with no atom moved.", "The crystal has an inversion, which with time reversal keeps every level twofold, so no band's spins are split.", "Coordinates of k are in the reciprocal axes of the conventional cell.", "The remaining notes are on the crystal's structure and ground state.", "r²SCAN+rVV10 puts Cu's and Ag's filled d levels too high, so such a compound's gap is typically 1 to 2 eV too narrow, and can close.", "With spin–orbit coupling a gap in r²SCAN+rVV10 is usually too narrow, so it needn't be nearer the real one than the gap without."], "structure": {"cell": {"a": 7.328, "c": 10.938}, "sites": [["Rb", "4d", 0, 0.5, 0.25], ["Ag", "2a", 0, 0, 0], ["Bi", "2b", 0, 0, 0.5], ["Cl", "4e", 0, 0, 0.252], ["Cl", "8h", 0.1827, 0.3126, 0]], "relaxed_in": "r²SCAN+rVV10", "starting_structure": "a calculated one from the Open Quantum Materials Database"}, "values": {"r²SCAN_gap_without_the_coupling_eV": 2.5, "r²SCAN_gap_with_the_coupling_eV": 1.9, "valence_top_at": "zone-boundary point k = (0.5, 0.5, 0)", "conduction_bottom_at": "Γ", "valence_spin_splitting_meV": 0, "valence_spin_splitting_coefficient_α_eV_Å": 0, "conduction_spin_splitting_meV": 0, "conduction_spin_splitting_coefficient_α_eV_Å": 0}, "ground_state": {"method": "r²SCAN+rVV10", "program": "dft", "energy_above_hull_meV_per_atom": 12, "magnetic_order": "none"}, "notes_on_the_results": {"notes": ["Without the coupling, the conduction edge at the zone-boundary point k = (0.5, 0, 0.5) has three levels within 1.62 eV. With it, the second pair of levels there lies 1.75 eV higher than the first, and the third 2.60 eV higher. The closest fit to one threefold level has a split-off energy of 1.66 eV. That doesn't count as a value, since levels so far apart may be unrelated, and fit by chance.", "Without the coupling, the valence edge isn't a threefold level that lies clear of the other bands, so it gets no split-off energy.", "The remaining notes are on the crystal's structure and ground state.", "The crystal's relaxation began in space group P-1 with 10 atoms in the primitive cell, and ended within 0.03 Å of the higher symmetry of space group I4/m."]}, "run_times": {"this_property": ["r²SCAN single point (10 atoms, 36 k-points): 11 s on 4 vCPUs (Intel Xeon).", "r²SCAN single point (10 atoms, 5×5×5 k-mesh): 8 s on 16 vCPUs (AMD EPYC).", "r²SCAN single point with band energies, 2 runs (10 atoms, 36 k-points): 7 s (bands at 57 k-points) and 8 s (bands at 114 k-points) on 16 vCPUs (AMD EPYC).", "r²SCAN+SOC single point with band energies (10 atoms, 36 k-points, with a search for the band edges over many further k-points): 38 s on 16 vCPUs (Intel Xeon).", "Together these used 17 vCPU-minutes."]}}